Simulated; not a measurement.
{"material": "Al0.67Sc0.33N with compensating vacancies on 4.17% of the cation sites and compensating vacancies on 4.17% of the N sites, stress-free", "series": ["Wurtzites with 2 anion vacancies and 2 cation vacancies, in a cell of 48 formula units, stress-free: the host changes", "Al0.67Sc0.33N with n anion vacancies and n cation vacancies, in a cell of 48 formula units, stress-free: the number n changes"], "method": "Plane-wave PAW DFT in our DFT code, with static nuclei, in a neutral periodic cell of 48 formula units, Al30Sc16N46. Structures were searched with the learned potential PET-MAD, which also proposed the steps, and relaxed on r²SCAN+rVV10's forces at the k-point (¼, ¼, ¼). Values in r²SCAN, PBEsol and LDA are each relaxed again in that functional, on its own lattice, and HSE06's are single points on the r²SCAN+rVV10 structures. Energies, gaps and charges are taken on four k-points that include Γ, after a search for lower electronic states, which also tries spin in the main method, and in the others if the gap is narrow. A gap is between the last filled and the first empty level there, a defect's included. The smooth cutoff is centred at 570 eV, or 510 eV in HSE06. The cell's size and c/a are free, and it keeps its hexagonal shape. The cations are in one fixed quasi-random arrangement. Coordinations are Hoppe's effective ones, with their weighted bond lengths. The dopants' and vacancies' sites aren't searched again in the reversed state, so it can differ in energy.", "known_errors": ["The checks against measurements give mean differences, for r²SCAN+rVV10 unless another method is named. Our marks were set beforehand. A value's is in brackets, and changes between compositions or stresses have to be within 50% of their size, with 80% going the right way.", "The polarisation, against the remanent one of AlScN, AlBN, AlYN, AlGdN, GaScN and ZnMgO films: 7% off on 15 values (mark 10%); the changes are 37% off; 6 of 6 go the right way. This met our marks.", "The steepest slope of a uniform reversal's energy against its polarisation, in stress-free cells, against alloy films' coercive fields: 4.0 times as large on 9 values (mark 50%). This missed our marks. In clamped AlScN it's 6 times. Films switch by nuclei and moving walls.", "That slope's relative changes, against those of coercive fields: the changes are 39% off; 12 of 14 go the right way. This met our marks.", "Barriers have no measured values. Other dopants weren't checked, nor the effects of vacancies.", "VASP's r²SCAN+rVV10 differs by 1% on 6 barriers (of 228 meV per formula unit on average).", "In undoped crystals, on 24 barriers (of 409 meV per formula unit on average), the differences from the RPA are 3% for r²SCAN+rVV10, 4% for r²SCAN, 8% for PBEsol, 4% for LDA and 2% for HSE06.", "The free path is searched twice, the second time harder, and the lower sound one is kept. ", "Our DFT code warns that the Berry phases' mesh is coarse, but 2×2×4 k-points changed 7 polarisations by 0.2% at most.", "Another quasi-random arrangement of the dopants changed 12 uniform barriers by 4% on average, and 19 meV per formula unit at most."], "doubts": ["Some of these results are doubtful; see the notes after them."], "starting_state": {"r²SCAN+rVV10": {"a_A": 3.335, "c_A": 4.675, "c_over_a": 1.402, "mean_u": 0.4397, "least_and_most_buckling_of_a_column_A": [-0.37, 0.47], "volume_per_cation_site_A3": 22.52, "by_element": {"Al": {"coordination": 4.0, "bond_A": 1.907, "bader_charge_e": 2.5}, "Sc": {"coordination": 4.2, "bond_A": 2.1, "bader_charge_e": 1.88}, "N": {"coordination": 3.8, "bond_A": 1.953, "bader_charge_e": -2.28}}}, "gap_eV": {"r²SCAN+rVV10": 1.98, "HSE06": 2.76}}, "uniform_reversal": {"by the layered hexagonal structure": {"motion": "Each buckled layer flattens, and buckles the other way.", "no_band_to_a_reversed_state": "In r²SCAN+rVV10 the reversed state had 2 of its 24 columns turn back. It ended with a mean buckling of 0.29 Å the reversed way, 2 columns flat, and its atoms 0.16 Å rms sideways from their sites."}}, "notes_on_the_results": {"doubts": ["In r²SCAN, the wurtzite phase had 2 of its 24 columns turn over. It ended with a mean buckling of 0.29 Å, 3 columns flat, and its atoms 0.16 Å rms sideways from their sites.", "In PBEsol, the wurtzite phase had 2 of its 24 columns turn over. It ended with a mean buckling of 0.22 Å, 3 columns flat, and its atoms 0.15 Å rms sideways from their sites.", "In LDA, the wurtzite phase had 1 of its 24 columns turn over. It ended with a mean buckling of -0.01 Å, 21 columns flat, and its atoms 0.14 Å rms sideways from their sites."]}, "run_times": ["one route's r²SCAN+rVV10 relaxations and elastic bands in our DFT code, with starts and steps from PET-MAD (92 atoms): 338 s on 8 vCPUs (Intel Xeon).", "r²SCAN+rVV10 single points in our DFT code, with a search for lower electronic states and Bader charges (92 atoms): 564 s on 8 vCPUs (Intel Xeon).", "the phases, bands and saddle relaxed again in r²SCAN, in our DFT code, with steps from PET-MAD (92 atoms): 260 s on 8 vCPUs (Intel Xeon).", "r²SCAN single points in our DFT code, with a search for lower electronic states (92 atoms): 333 s on 8 vCPUs (Intel Xeon).", "the phases, bands and saddle relaxed again in PBEsol, in our DFT code, with steps from PET-MAD (92 atoms): 450 s on 8 vCPUs (Intel Xeon).", "PBEsol single points in our DFT code, with a search for lower electronic states (92 atoms): 44 s on 8 vCPUs (Intel Xeon).", "the phases, bands and saddle relaxed again in LDA, in our DFT code, with steps from PET-MAD (92 atoms): 149 s on 8 vCPUs (Intel Xeon).", "LDA single points in our DFT code, with a search for lower electronic states (92 atoms): 99 s on 8 vCPUs (Intel Xeon).", "HSE06 single points in our DFT code, with a search for lower electronic states (92 atoms): 1,212 s on 16 vCPUs (AMD EPYC)."]}